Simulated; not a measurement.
{"formula": "La2RhSn8", "space_group": "P4/mmm", "property": "electric field gradients and quadrupole couplings", "method": {"name": "r²SCAN", "program": "dft", "known_error": "In our tests on 74 crystals, 83 quadrupole couplings of various elements lay typically 10% from the measured ones, and within 25% four times in five, though small ones can be far off."}, "notes": ["The gradients are for atoms at rest. Vzz is the tensor's principal value of largest size. A coupling is the size of eQVzz/h, for the isotope's tabulated quadrupole moment Q (Stone, IAEA, INDC(NDS)-0833, 2021). A site's number counts its element's sites in the structure's order.", "Spin–orbit coupling is left out, which can move the gradients at and beside Sn. In our tests it moved some heavy elements' by next to nothing, and Bi's in Bi₂Se₃ by over half.", "The remaining notes are on the crystal's structure and ground state.", "r²SCAN puts grey tin, the reference for Sn, about 0.1 eV per atom too far below white tin, the metal (against the real difference in Mehl et al., arXiv:2010.07168). So a metal's formation energy can be about 0.1 eV too high for each Sn atom, as our fit to measured intermetallics also finds, with a wide scatter. That changes its energy above the hull only where elemental Sn is a competing phase."], "caution": "Some of these results are doubtful; see the notes after them.", "values": {"sites": {"La": {"Vzz_1e21_V_per_m2": 1.34, "asymmetry": 0.0, "Vzz_axis": "along c", "isotope": "139La", "quadrupole_coupling_size_MHz": 6.67, "highest_NQR_line_MHz": 1.43}, "Rh": {"Vzz_1e21_V_per_m2": 0.88, "asymmetry": 0.0}, "Sn1": {"Vzz_1e21_V_per_m2": 19.3, "asymmetry": 0.06}, "Sn2": {"Vzz_1e21_V_per_m2": 16.8, "asymmetry": 0.0}, "Sn3": {"Vzz_1e21_V_per_m2": 16.7, "asymmetry": 0.12}}}, "structure": {"cell": {"a": 4.765, "c": 12.498}, "sites": [["La", "2g", 0, 0, 0.3111], ["Rh", "1a", 0, 0, 0], ["Sn", "2e", 0, 0.5, 0.5], ["Sn", "2h", 0.5, 0.5, 0.3016], ["Sn", "4i", 0, 0.5, 0.1189]], "relaxed_in": "r²SCAN", "starting_structure": "a calculated one from the Alexandria database"}, "ground_state": {"method": "r²SCAN", "program": "dft", "energy_above_hull_meV_per_atom": 41, "magnetic_order": "none"}, "notes_on_the_results": {"notes": ["At Rh, Sn1, Sn2 and Sn3, a coarser mesh of k-points may change the gradient by up to a quarter, or by 0.04 × 10²¹ V/m² where it is small."]}, "run_times": {"this_property": ["r²SCAN single point with electric field gradients (11 atoms, 726 k-points): 18 s on 16 vCPUs (AMD EPYC).", "r²SCAN single point with electric field gradients (11 atoms, 324 k-points): 28 s on 4 vCPUs (AMD EPYC).", "Together these used 6.7 vCPU-minutes."]}}